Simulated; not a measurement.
{"formula": "CaLaPt2In4", "space_group": "Amm2", "property": "orbital make-up of the electronic states", "method": {"name": "r²SCAN, with Löwdin's projections of the states", "program": "our DFT code", "known_error": "In our tests on 61 crystals, our DFT code and VASP agreed within 0.05 eV on a centre and 1 point on a share nine times in ten, but another choice of orbitals often changes a share by 10 to 60% of itself, and typically moves a centre by 0.1 eV, or by 0.3 for an early metal's d and 0.7 for a metal's p."}, "notes": ["Our DFT code projects the states on free atoms' orbitals, made orthogonal by Löwdin's method, and our own script averages over energy, so counts and shares are approximate.", "A shell's centre is the mean energy of the middle 80% of its filled states, over all its element's atoms, and its marks are the means around their 10% and 90% points. Its count includes its share of the bonds, so a formally empty shell has one too.", "Energies are from the Fermi level, and states are counted down to −12 eV, or −17 for La 5d, In 5s and In 5p. A shell may have gaps between its marks, so its centre is a mean and needn't be a level. Weight in a distant band can pull a mark far out, and the centre too.", "Densities of states are of both spins, and are converged to about 5%, except beside narrow peaks and in dips. Those at the Fermi level are averaged over about 0.1 eV, so beside a steep edge they take in its tail.", "The rest of the states lies in shells that aren't named, such as most elements' outer s, or in no orbital, as between the atoms. Most metals' empty p shells aren't projected on, so their neighbours' counts and shares take in part of that weight.", "The empty d shell of Ca is projected on for the shares, and not for the counts.", "The d shells of Ca and La are wide enough to take in part of the neighbours' states, so their weight in the filled states and at the Fermi level can be too high.", "The f shell of La is empty in the free atom, so its count is mixed in from other states, and its weight in the filled states and at the Fermi level depends much on the projection.", "These states are calculated without spin–orbit coupling, which would split In 5p and Pt 5d."], "structure": {"cell": {"a": 7.786, "b": 4.512, "c": 10.598}, "sites": [["Ca", "2a", 0, 0, 0], ["La", "2b", 0.5, 0, 0.1391], ["Pt", "2a", 0, 0, 0.2829], ["Pt", "2b", 0.5, 0, 0.8559], ["In", "4c", 0.1938, 0, 0.7143], ["In", "4c", 0.296, 0, 0.4268]], "relaxed_in": "r²SCAN", "starting_structure": "a calculated one from the Open Quantum Materials Database"}, "values": {"filled_shells": {"La 5d": {"electrons_per_atom": 2.2, "centre_eV": -2.71, "lower_mark_eV": -6.4, "upper_mark_eV": -0.3}, "La 4f": {"electrons_per_atom": 0.2, "centre_eV": -1.97, "lower_mark_eV": -4.3, "upper_mark_eV": -0.3}, "Pt 5d": {"electrons_per_atom": 9.0, "centre_eV": -3.44, "lower_mark_eV": -4.6, "upper_mark_eV": -2.2}, "In 5s": {"electrons_per_atom": 1.2, "centre_eV": -5.92, "lower_mark_eV": -8.3, "upper_mark_eV": -1.8}, "In 5p": {"electrons_per_atom": 2.2, "centre_eV": -2.95, "lower_mark_eV": -6.7, "upper_mark_eV": -0.5}}, "states_at_the_fermi_level_per_eV_per_atom": 0.49, "mean_states_per_eV_per_atom_in_ranges_from_the_fermi_level": {"−1.5 to 0 eV": 0.46, "−0.3 to 0 eV": 0.42, "0 to 0.3 eV": 0.54, "0 to 1.5 eV": 0.42}, "shares_at_the_fermi_level_percent": {"In 5p": 45, "La 5d": 22, "Ca 3d": 9, "Pt 5d": 8, "In 5s": 6, "La 4f": 2, "the rest": 9}, "states_at_the_fermi_level_per_eV_per_atom_of_its_element": {"Ca 3d": 0.33, "La 5d": 0.85, "La 4f": 0.077, "Pt 5d": 0.16, "In 5s": 0.062, "In 5p": 0.44}}, "ground_state": {"method": "r²SCAN", "program": "our DFT code", "energy_above_hull_meV_per_atom": 1, "magnetic_order": "none"}, "notes_on_the_results": {"notes": ["Within 1.5 eV of the Fermi level the density of states, per eV and atom and averaged over about 0.1 eV, is highest (0.77) at +1.45 eV. Within 1.5 eV of the Fermi level it is lowest (0.21) at +0.80 eV."]}, "run_times": {"this_property": ["Our DFT code, r²SCAN single point with density of states, 2 runs (8 atoms, 405 k-points, 2,304-point k-mesh for the density of states): 52 to 54 s each on 16 vCPUs (AMD EPYC).", "Of these, the runs added for the analysis of the shells (methods run: r²SCAN) used 14 vCPU-minutes.", "Of these, the runs added for the analysis of the Fermi level (methods run: r²SCAN) used 14 vCPU-minutes.", "A calculation may also rest on runs that weren't added for it."]}}